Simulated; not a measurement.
{"formula": "GaAlO3", "space_group": "R32", "property": "vacancy", "of": {"defect": "O vacancy", "site": ["O", "9e", 0.7055, 0, 0.5], "charge": 0}, "method": {"name": "r²SCAN supercell, relaxed in a fixed cell", "program": "dft", "known_error": "In 25 pure metals the vacancy's energy was 0.3 eV from the measured one on average and up to 1.1 eV off, and O's in twelve oxides 0.8 eV and up to 1.9; no alloy or metallic compound was checked, and of magnetic compounds only two oxides, whose O vacancies were 0.3 and 0.9 eV too high."}, "notes": ["It is in a supercell of 120 atoms that repeats every 10.5 Å.", "In the compound the chemical potential of O is at most its element's, and wherever it is lower, the vacancy costs less by as much.", "Only the neutral defect was calculated, though in a crystal with a gap a charged one may cost less.", "An element's sites are numbered in the order in which the structure lists them.", "The remaining notes are on the crystal's structure and ground state.", "The gap in r²SCAN is typically 20 to 30% too narrow, by our tests."], "values": {"formation_energy_with_its_atom_put_in_its_element_eV": 5.47, "the_same_with_no_atom_moved_eV": 6.23, "element_as": "O₂ molecules", "change_of_net_moment_muB": 0.0}, "structure": {"cell": {"a": 4.876, "c": 13.212}, "sites": [["Ga", "6c", 0, 0, 0.1043], ["Al", "6c", 0, 0, 0.3971], ["O", "9d", 0.3165, 0, 0], ["O", "9e", 0.7055, 0, 0.5]], "relaxed_in": "r²SCAN", "starting_structure": "an ordered model of a disordered alloy, made by putting other elements into a structure from the Materials Project or the Crystallography Open Database and relaxing it with the learned potential PET-OMat"}, "ground_state": {"method": "r²SCAN", "program": "dft", "energy_above_hull_meV_per_atom": 20, "magnetic_order": "none"}, "notes_on_the_results": {"notes": ["Of the sites that DFT relaxed, the cheapest is O2.", "Relaxing moves the nearest atoms: 2 Ga by 0.32 Å inwards on average; 2 Al by 0.13 Å outwards on average. The only distance that shortens by 0.4 Å or more, to under 3.6 Å, is Ga–Ga, from 3.26 to 2.64 Å.", "The crystal's gap in r²SCAN is 4.96 eV, and the vacancy leaves 2.0 electrons in it, about 1.4 eV above the valence band.", "A learned potential (PET-OMat) gave DFT its first guess, and found no other low minimum by pushing the atoms around this vacancy. From the undistorted crystal, DFT reached the same energy. A further site was relaxed only with that potential, which puts O1 higher, though it can misrank them."]}, "run_times": {"this_property": ["The learned potential PET-OMat, relaxations of a supercell with a vacancy (119 atoms, 2 defect positions): 47 s on 16 vCPUs (Intel Xeon).", "r²SCAN relaxation in a fixed cell, 3 runs (8 k-points): from 41 s (119 atoms, 5 steps) to 62 s (120 atoms, 5 steps) on 16 vCPUs (AMD EPYC), summing to 2.7 min.", "r²SCAN single point, 6 runs (119 atoms): from 34 s (8 k-points) to 77 s (18 k-points) on 16 vCPUs (AMD EPYC), summing to 6.2 min.", "r²SCAN single point, 2 runs (10 atoms): 9 s (96 k-points) and 15 s (216 k-points) on 4 vCPUs (AMD EPYC).", "Together these used 2.6 vCPU-hours.", "Its runs, timed or not, include those on the perfect crystal, but not any shared ones behind its element's energy."]}}